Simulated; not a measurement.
{"formula": "Sc3CoAl3Si2", "space_group": "P-62m", "property": "Bader charges", "method": {"name": "r²SCAN, with Bader's analysis of the density", "program": "our DFT code", "known_error": "In our tests on over 100 crystals, our DFT code's and VASP's mean charges of an element differed by 0.01 e in the median, and by about 0.3 e at most, in perchlorates, where our DFT code's match a calculation with all the electrons."}, "notes": ["A Bader charge is not an oxidation state: in a salt it's usually smaller, and in an alloy it also counts how the atoms share the space.", "Our own script averages the atoms' charges, and gives any maximum of the density on a bond between two like atoms of a non-metal or metalloid to those atoms.", "Electrons between the atoms, as in an electride, count as an atom's unless the density has a maximum there."], "values": {"mean_charges_e": {"Sc": 1.5, "Co": -3.38, "Al": 1.31, "Si": -2.53}, "mean_basin_volumes_Å3": {"Sc": 11.2, "Co": 27.4, "Al": 9.8, "Si": 28.6}}, "structure": {"cell": {"a": 6.556, "c": 3.966}, "sites": [["Sc", "3f", 0.4062, 0, 0], ["Co", "1a", 0, 0, 0], ["Al", "3g", 0.7648, 0, 0.5], ["Si", "2d", "1/3", "2/3", 0.5]], "relaxed_in": "r²SCAN", "starting_structure": "a calculated one from the Open Quantum Materials Database"}, "ground_state": {"method": "r²SCAN", "program": "our DFT code", "energy_above_hull_meV_per_atom": 0, "magnetic_order": "none"}, "run_times": {"this_property": ["Our DFT code, r²SCAN single point with Bader charges (9 atoms, 832 k-points): 28 s on 4 vCPUs (AMD EPYC)."]}}